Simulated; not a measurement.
{"formula": "C13H14CuN2O6", "space_group": "P-1", "property": "relaxed structure and formation energy", "method": {"name": "r²SCAN+rVV10", "program": "dft", "known_error": "On molecular and organic crystals with hydrogen in our tests, none with a Hubbard U, it put 14 formation energies 0.1 eV per atom below their measured enthalpies, and made volumes 5% too small, on average. Its competing phases and elements may have used any of our builds. Put on one zero, their energies agreed within 0.13 meV per atom in nine of ten, but about one magnetic run in fifty ended in another state."}, "notes": ["DFT took every step of the relaxation. No distortion of lower symmetry was looked for, except any that an order of spins or orbitals brings, so the crystal may be unstable against one.", "The hull is built from a list of measured and predicted phases of these elements, in the same method. Most of those were relaxed by a learned potential and then loosely by DFT, which in a few left the potential's cell as it was.", "In our tests the cohesive energies of 22 transition metals missed by 0.4 eV per atom on average, and a compound carries its elements' errors in proportion.", "The formation energy leaves out zero-point energy, which matters with so much hydrogen.", "The cohesive energy is relative to free atoms, and not to free molecules.", "An organic compound can lie far above the hull and still keep, since its bonds change only over high barriers.", "The groups are judged by their atoms' distances, and leave out bonds to metals.", "A label such as N1 counts that element's sites, in the structure's order.", "The formation energy is relative to N₂ molecules, H₂ molecules, fcc Cu, graphite and O₂ molecules.", "Our list of phases has no other structure of this formula, so none was compared.", "r²SCAN binds monovalent Cu in oxides too weakly against divalent Cu and the metal, by about 0.1 eV for each Cu atom in our test against measurement. So it makes Cu₂O unstable against CuO and Cu, though the real one is stable.", "Without a U, the gap in r²SCAN+rVV10 of a compound with moments on an open d shell can be several times too narrow.", "r²SCAN+rVV10 can choose the wrong magnetic order, or give one to a crystal that really has none."], "caution": "Some of these results are doubtful; see the notes after them.", "structure": {"cell": {"a": 9.211, "b": 8.998, "c": 10.314, "alpha": 59.62, "beta": 66.01, "gamma": 73.11}, "sites": [["N", "2i", 0.1367, 0.2595, 0.0714], ["N", "2i", 0.2771, 0.291, 0.0365], ["H", "2i", 0.0657, 0.9736, 0.8225], ["H", "2i", 0.0715, 0.799, 1.0064], ["H", "2i", 0.1026, 0.4713, 0.6038], ["H", "2i", 0.1014, 0.0496, 0.4935], ["H", "2i", 0.2264, 0.6036, 0.5901], ["H", "2i", 0.1955, 0.4007, 0.7503], ["H", "2i", 0.1992, 0.7199, 0.2417], ["H", "2i", 0.2546, 0.8699, 0.8558], ["H", "2i", 0.2298, 0.2851, 0.4701], ["H", "2i", 0.274, 0.0982, 0.9004], ["H", "2i", 0.3714, 0.1116, 0.5453], ["H", "2i", 0.3979, 0.3289, 0.4841], ["H", "2i", 0.4479, 0.7115, 0.7257], ["H", "2i", 0.4819, 0.9923, 0.2804], ["Cu", "2i", 0.3491, 0.4072, 0.1067], ["C", "2i", 0.0073, 0.3171, 0.1658], ["C", "2i", 0.0105, 0.4175, 0.2376], ["C", "2i", 0.1334, 0.8508, 0.8791], ["C", "2i", 0.1377, 0.5123, 0.6689], ["C", "2i", 0.1423, 0.7264, 0.8183], ["C", "2i", 0.1829, 0.9164, 0.3746], ["C", "2i", 0.314, 0.7584, 0.2118], ["C", "2i", 0.3283, 0.8582, 0.2734], ["C", "2i", 0.3562, 0.2468, 0.4592], ["C", "2i", 0.3891, 0.139, 0.866], ["C", "2i", 0.4023, 0.2369, 0.9301], ["C", "2i", 0.4482, 0.7122, 0.1067], ["C", "2i", 0.4762, 0.9099, 0.2346], ["O", "2i", 0.049, 0.88, 0.406], ["O", "2i", 0.1384, 0.457, 0.2246], ["O", "2i", 0.2065, 0.0098, 0.4276], ["O", "2i", 0.274, 0.6629, 0.7576], ["O", "2i", 0.4413, 0.629, 0.0346], ["O", "2i", 0.4416, 0.266, 0.3022]], "relaxed_in": "r²SCAN+rVV10", "before_relaxation": {"source": "a measured one from the Crystallography Open Database", "space_group": "P-1", "cell": {"a": 9.137, "b": 9.212, "c": 10.263, "alpha": 63.52, "beta": 68.96, "gamma": 72.66}, "sites": [["N", "2i", 0.1437, 0.26, 0.0647], ["N", "2i", 0.281, 0.2952, 0.031], ["H", "2i", 0.0521, 0.9579, 0.8384], ["H", "2i", 0.074, 0.8109, 0.9939], ["H", "2i", 0.1004, 0.4427, 0.6408], ["H", "2i", 0.1214, 0.039, 0.4861], ["H", "2i", 0.1802, 0.5963, 0.5984], ["H", "2i", 0.2035, 0.4324, 0.7428], ["H", "2i", 0.2195, 0.73, 0.235], ["H", "2i", 0.2265, 0.8779, 0.8624], ["H", "2i", 0.2503, 0.3208, 0.4468], ["H", "2i", 0.2952, 0.1015, 0.8903], ["H", "2i", 0.3813, 0.1725, 0.515], ["H", "2i", 0.4067, 0.3586, 0.4538], ["H", "2i", 0.457, 0.721, 0.728], ["H", "2i", 0.481, 0.9902, 0.2742], ["Cu", "2i", 0.3515, 0.4248, 0.0924], ["C", "2i", 0.0161, 0.3221, 0.1579], ["C", "2i", 0.0161, 0.4292, 0.2227], ["C", "2i", 0.12, 0.8556, 0.8844], ["C", "2i", 0.1294, 0.505, 0.6817], ["C", "2i", 0.131, 0.7336, 0.821], ["C", "2i", 0.1862, 0.9245, 0.371], ["C", "2i", 0.3177, 0.7656, 0.2073], ["C", "2i", 0.3283, 0.8677, 0.2674], ["C", "2i", 0.3644, 0.2832, 0.4383], ["C", "2i", 0.3942, 0.1339, 0.866], ["C", "2i", 0.4052, 0.2337, 0.9284], ["C", "2i", 0.4474, 0.7137, 0.1071], ["C", "2i", 0.4739, 0.9202, 0.232], ["O", "2i", 0.057, 0.881, 0.4025], ["O", "2i", 0.1407, 0.4812, 0.2013], ["O", "2i", 0.2048, 0.0218, 0.4214], ["O", "2i", 0.2591, 0.6813, 0.7528], ["O", "2i", 0.4426, 0.6237, 0.0385], ["O", "2i", 0.4436, 0.2797, 0.2932]]}}, "values": {"formation_energy_eV_per_atom": -0.335, "energy_above_hull_meV_per_atom": 247, "cohesive_energy_eV_per_atom": 4.88, "band_gap_eV": 1.51, "gap_is_direct": false, "least_direct_gap_eV": 1.53, "density_g_per_cm3": 1.77, "volume_Å3_per_atom": 9.3, "magnetic_order": "antiferromagnetic", "kind_of_order_is_decided_in_this_method": true, "net_moment_μB_per_formula_unit": 0.0, "covalent_groups_of_non_metals_per_formula_unit": {"C12H10N2O5": 1, "CH4O": 1}, "dimensions_of_bonding": 0, "is_polar": false, "nearest_neighbours_Å": {"H–O": 0.99, "H–C": 1.08, "C–O": 1.24, "N–N": 1.27, "N–C": 1.36, "C–C": 1.38, "Cu–O": 1.89}, "neighbours": {"N1": "1 N at 1.27 Å and 1 C at 1.36 Å (N–N–C 122°)", "N2": "1 N at 1.27 Å, 1 C at 1.40 Å (N–N–C 118°) and 1 Cu at 1.90 Å", "H1, H2, H3, H5, H6, H7, H8, H9, H10, H11, H12 and H14": "1 C at 1.08 to 1.09 Å", "H4 and H13": "1 O at 0.99 to 1.02 Å, facing 1 O at 1.54 to 1.64 Å (O–H···O 173 to 175°)", "Cu": "4 O at 1.89 to 2.14 Å and 1 N at 1.90 Å", "C1 and C11": "1 N at 1.36 to 1.40 Å and 2 C at 1.39 to 1.46 Å", "C2, C5 and C12": "1 O at 1.24 to 1.32 Å and 2 C at 1.39 to 1.51 Å", "C3 and C4": "3 H at 1.09 Å and 1 C at 1.50 to 1.51 Å", "C6": "2 O at 1.24 and 1.31 Å (123° apart) and 1 C at 1.47 Å", "C7, C10 and C13": "1 H at 1.08 Å and 2 C at 1.38 to 1.40 Å (C–C–C 120°)", "C8": "3 C (1 at 1.39, 1 at 1.40 and 1 at 1.47 Å)", "C9": "3 H at 1.09 Å and 1 O at 1.43 Å", "O1 and O4": "1 C at 1.24 Å", "O2": "1 C at 1.26 Å and 1 Cu at 1.89 Å (C–O–Cu 128°)", "O3": "1 H at 1.02 Å and 1 C at 1.31 Å", "O5": "1 C at 1.32 Å and 2 Cu at 1.94 and 2.06 Å", "O6": "1 H at 0.99 Å, 1 C at 1.43 Å and 1 Cu at 2.14 Å (C–O–Cu 125°)"}, "shortest_distances_of_other_pairs_Å": {"Cu–Cu": 3.06}, "lowest_mixture_of_other_formulas": [{"formula": "(NH4)2CO3·H2O", "space_group": "Pnma", "share_of_atoms": 0.472, "formation_energy_eV_per_atom": -0.855, "structure_is_from": "OQMD"}, {"formula": "C", "share_of_atoms": 0.333}, {"formula": "H2O", "space_group": "R-3", "share_of_atoms": 0.167, "formation_energy_eV_per_atom": -1.067, "structure_is_from": "the Materials Project"}, {"formula": "Cu", "share_of_atoms": 0.028}], "energy_above_that_mixture_meV_per_atom": 247}, "measured": ["Measured at 150 K: a = 9.137 Å, b = 9.212 Å, c = 10.263 Å, α = 63.52°, β = 68.96° and γ = 72.66° (Kopylovich et al., New Journal of Chemistry, 2012; COD 7052914). The relaxed volume is 5.9% smaller. In the measured cell, the relaxed fractional coordinates put the farthest atom 0.52 Å from its measured place. One C atom's nearest O in the measured crystal lies at 1.21 Å, and in the relaxed one those two lie 1.24 Å apart. Either the calculation or the measurement may be at fault, since published coordinates are often much less sure than the cell."], "notes_on_the_results": {"notes": ["Some of its opposed spins lie within one molecule or ion, so they may only be paired there, with no long-range order.", "Its volume ends 6% smaller than in the measured structure from which it began. The calculation leaves out thermal and zero-point expansion.", "Through its 1 N and 4 O, Cu shares an edge with 1 Cu. That count leaves out C.", "The strongest bonds, judged by their lengths, form separate Cu₂C₂₆O₁₂N₄H₂₈ groups, and the shortest contact between those is H–O at 1.54 Å. Between atoms other than H it is O–O at 2.56 Å.", "Started from a learned potential's guess instead, DFT ends with 20 of the 72 atoms over 0.15 Å from the places that are given, by up to 0.74 Å for H, in a cell that is strained by up to 5%. That is 8 meV higher for all 72 atoms together, though on another k-mesh.", "The band gap is indirect, from the zone-boundary point k = (0.5, 0.5, 0.5) to Γ. The least direct gap lies at Γ. Here k is in the reciprocal axes of the conventional cell."]}, "run_times": {"relaxation_and_ground_state": ["The learned potential PET-MAD, first guess at the structure, which DFT may not use (72 atoms): 57 s on 4 vCPUs (AMD EPYC).", "r²SCAN+rVV10 single point, 53 runs: from 10 s (72 atoms, 12 k-points, light settings) to 69 s (72 atoms, 36 k-points, spin-polarised, light settings) on 16 vCPUs, summing to 23 min.", "r²SCAN+rVV10 relaxation, 12 runs (72 atoms, spin-polarised): from 22 s (12 k-points, 2 steps) to 13 min (72 k-points, 13 steps) on 16 vCPUs, summing to 41 min.", "r²SCAN+rVV10 single point with band energies, 2 runs (72 atoms, 72 k-points, spin-polarised): 3.5 min (bands at 29 k-points) and 4.2 min (bands at 81 k-points) on 16 vCPUs (Intel Xeon).", "Together these used 19 vCPU-hours."]}}